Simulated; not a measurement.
{"formula": "BaO", "space_group": "P6_3/mmc", "property": "Bader charges", "method": {"name": "r²SCAN, with Bader's analysis of the density", "program": "our DFT code", "known_error": "In our tests on over 100 crystals, our DFT code's and VASP's mean charges of an element differed by 0.01 e in the median, and by about 0.3 e at most, in perchlorates, where our DFT code's match a calculation with all the electrons."}, "notes": ["A Bader charge is not an oxidation state: in a salt it's usually smaller, and in an alloy it also counts how the atoms share the space.", "Our own script averages the atoms' charges, and gives any maximum of the density on a bond between two like atoms of a non-metal or metalloid to those atoms.", "The remaining notes are on the crystal's structure and ground state.", "The gap in r²SCAN is typically 20 to 30% too narrow, by our tests."], "values": {"mean_charges_e": {"Ba": 1.47, "O": -1.47}, "mean_basin_volumes_Å3": {"Ba": 24.9, "O": 17.2}}, "structure": {"cell": {"a": 3.865, "c": 52.048}, "sites": [["Ba", "2a", 0, 0, 0], ["Ba", "2c", "1/3", "2/3", 0.25], ["Ba", "4e", 0, 0, 0.1252], ["Ba", "4f", "1/3", "2/3", 0.0626], ["Ba", "4f", "1/3", "2/3", 0.6874], ["O", "4e", 0, 0, 0.2184], ["O", "4f", "1/3", "2/3", 0.1563], ["O", "4f", "1/3", "2/3", 0.531], ["O", "4f", "1/3", "2/3", 0.5942]], "relaxed_in": "r²SCAN", "starting_structure": "a calculated one from the Materials Project"}, "ground_state": {"method": "r²SCAN", "program": "our DFT code", "energy_above_hull_meV_per_atom": 10, "magnetic_order": "none"}, "notes_on_the_results": {"notes": ["The remaining notes are on the crystal's structure and ground state.", "The crystal's relaxation began in space group Cmcm with 32 atoms in the primitive cell, and ended within 0.03 Å of the higher symmetry of space group P6_3/mmc.", "The crystal lies 10 meV per atom above another structure of this formula, a measured one (COD 9008599) in space group Fm-3m."]}, "run_times": {"this_property": ["Our DFT code, r²SCAN single point with Bader charges (32 atoms, 100 k-points): 31 s on 16 vCPUs (AMD EPYC)."]}}